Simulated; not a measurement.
{"formula": "Ni5Pd2Pt5", "space_group": "C2/m", "property": "orbital make-up of the electronic states", "method": {"name": "r²SCAN, with Löwdin's projections of the states", "program": "our DFT code", "known_error": "In our tests on 61 crystals, our DFT code and VASP agreed within 0.05 eV on a centre and 1 point on a share nine times in ten, but another choice of orbitals often changes a share by 10 to 60% of itself, and typically moves a centre by 0.1 eV, or by 0.3 for an early metal's d and 0.7 for a metal's p."}, "notes": ["Our DFT code projects the states on free atoms' orbitals, made orthogonal by Löwdin's method, and our own script averages over energy, so counts and shares are approximate.", "A shell's centre is the mean energy of the middle 80% of its filled states, over all its element's atoms, and its marks are the means around their 10% and 90% points. Its count includes its share of the bonds, so a formally empty shell has one too.", "Energies are from the Fermi level, and states are counted down to −12 eV. A shell may have gaps between its marks, so its centre is a mean and needn't be a level. Weight in a distant band can pull a mark far out, and the centre too.", "Densities of states are of both spins, and are converged to about 5%, except beside narrow peaks and in dips. Those at the Fermi level are averaged over about 0.1 eV, so beside a steep edge they take in its tail.", "The rest of the states lies in shells that aren't named, such as most elements' outer s, or in no orbital, as between the atoms. Most metals' empty p shells aren't projected on, so their neighbours' counts and shares take in part of that weight.", "These states are calculated without spin–orbit coupling, which would split Pt 5d.", "The remaining notes are on the crystal's structure and ground state.", "r²SCAN can give a metal moments that are too large, or that the real one lacks, and can choose the wrong order."], "structure": {"cell": {"a": 11.541, "b": 3.671, "c": 8.549, "beta": 116.61}, "sites": [["Ni", "2a", 0, 0, 0], ["Ni", "4i", 0.0808, 0, 0.745], ["Ni", "4i", 0.1688, 0, 0.4999], ["Pd", "4i", 0.3393, 0, 0.0049], ["Pt", "2d", 0, 0.5, 0.5], ["Pt", "4i", 0.2557, 0, 0.2594], ["Pt", "4i", 0.4168, 0, 0.7451]], "relaxed_in": "r²SCAN", "starting_structure": "a calculated one from the Alexandria database"}, "values": {"filled_shells": {"Ni 3d": {"electrons_per_atom": 8.7, "centre_eV": -2.08, "lower_mark_eV": -4.3, "upper_mark_eV": -0.6}, "Pd 4d": {"electrons_per_atom": 9.3, "centre_eV": -3.14, "lower_mark_eV": -5.4, "upper_mark_eV": -0.9}, "Pt 5d": {"electrons_per_atom": 9.0, "centre_eV": -3.61, "lower_mark_eV": -5.9, "upper_mark_eV": -0.9}}, "states_at_the_fermi_level_per_eV_per_atom": 1.08, "mean_states_per_eV_per_atom_in_ranges_from_the_fermi_level": {"−1.5 to 0 eV": 1.59, "−0.3 to 0 eV": 1.06, "0 to 0.3 eV": 1.07, "0 to 1.5 eV": 0.61}, "shares_at_the_fermi_level_percent": {"Ni 3d": 55, "Pt 5d": 27, "Pd 4d": 10, "the rest": 8}, "states_at_the_fermi_level_per_eV_per_atom_of_its_element": {"Ni 3d": 1.41, "Pd 4d": 0.67, "Pt 5d": 0.7}}, "ground_state": {"method": "r²SCAN", "program": "our DFT code", "energy_above_hull_meV_per_atom": 41, "magnetic_order": "ferromagnetic"}, "notes_on_the_results": {"notes": ["Within 1.5 eV of the Fermi level the density of states, per eV and atom and averaged over about 0.1 eV, is highest (2.05) at the lower end of that range. Within 1.5 eV of the Fermi level it is lowest (0.26) at +1.25 eV."]}, "run_times": {"this_property": ["Our DFT code, r²SCAN single point with density of states (12 atoms, 11×11×11 k-mesh, 20×20×20 k-mesh for the density of states, spin-polarised): 9.0 min on 16 vCPUs (AMD EPYC)."]}}